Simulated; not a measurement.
{"formula": "PbPtBr6", "space_group": "C2/c", "property": "electric field gradients and quadrupole couplings", "method": {"name": "r²SCAN+rVV10", "program": "dft", "known_error": "In our tests on 74 crystals, 83 quadrupole couplings of various elements lay typically 10% from the measured ones, and within 25% four times in five, though small ones can be far off."}, "notes": ["The gradients are for atoms at rest. Vzz is the tensor's principal value of largest size. A coupling is the size of eQVzz/h, for the isotope's tabulated quadrupole moment Q (Stone, IAEA, INDC(NDS)-0833, 2021). A site's number counts its element's sites in the structure's order.", "Spin–orbit coupling is left out, which can move the gradients at and beside Pb and Pt. In our tests it moved some heavy elements' by next to nothing, and Bi's in Bi₂Se₃ by over half.", "We haven't compared a gradient at Pb with measurement, so the known error doesn't cover it.", "The remaining notes are on the crystal's structure and ground state.", "In our tests on compounds of Rh, Ir, Pd, Pt or Au with oxygen or a halogen, the gap in r²SCAN+rVV10 was typically 30 to 50% narrower than HSE06's, which may itself be too wide.", "With spin–orbit coupling a gap in r²SCAN+rVV10 is usually too narrow, so it needn't be nearer the real one than the gap without."], "caution": "Some of these results are doubtful; see the notes after them.", "structure": {"cell": {"a": 9.755, "b": 9.162, "c": 10.608, "beta": 88.06}, "sites": [["Pb", "4e", 0, 0.0713, 0.25], ["Pt", "4c", 0.25, 0.25, 0], ["Br", "8f", 0.0109, 0.3162, 0.0642], ["Br", "8f", 0.1988, 0.2798, 0.7738], ["Br", "8f", 0.1866, 0.0115, 0.4974]], "relaxed_in": "r²SCAN+rVV10", "starting_structure": "a calculated one from the Alexandria database"}, "values": {"sites": {"Pb": {"Vzz_1e21_V_per_m2": 11.8, "asymmetry": 0.08}, "Pt": {"Vzz_1e21_V_per_m2": null}, "Br1": {"Vzz_1e21_V_per_m2": 50.2, "asymmetry": 0.48, "Vzz_axis": "towards a neighbouring Pt", "isotope": "79Br", "quadrupole_coupling_size_MHz": 375, "highest_NQR_line_MHz": 194}, "Br2": {"Vzz_1e21_V_per_m2": 52.7, "asymmetry": 0.39, "Vzz_axis": "towards a neighbouring Pt", "isotope": "79Br", "quadrupole_coupling_size_MHz": 394, "highest_NQR_line_MHz": 202}, "Br3": {"Vzz_1e21_V_per_m2": 50.6, "asymmetry": 0.22, "Vzz_axis": "towards a neighbouring Pt", "isotope": "79Br", "quadrupole_coupling_size_MHz": 377, "highest_NQR_line_MHz": 190}}}, "ground_state": {"method": "r²SCAN+rVV10", "program": "dft", "energy_above_hull_meV_per_atom": 7, "magnetic_order": "none"}, "notes_on_the_results": {"notes": ["In 10²¹ V/m², Vzz comes out as −1.08 (asymmetry 0.83) at Pt. That isn't given as a value, since it's what is left of large parts that cancel, on which our codes have disagreed.", "By Löwdin's projections, Br1's p orbital along the axis of Vzz holds 1.48 electrons, and the two across it 1.87 each on average; Br2's p orbital along the axis of Vzz holds 1.48 electrons, and the two across it 1.91 each on average; Br3's p orbital along the axis of Vzz holds 1.49 electrons, and the two across it 1.88 each on average. These counts move charge from anions to cations, so they compare only between sites with like neighbours, and to about 0.03 electron. In our tests such counts followed large changes of a gradient, but not always those of about 10%.", "Where the asymmetry is near 1, Vzz's sign and axis say little.", "The remaining notes are on the crystal's structure and ground state.", "The crystal's relaxation moved far from the starting structure.", "The crystal lies 7 meV per atom above another structure of this formula, one from our own calculations in space group P4_2/m."]}, "run_times": {"this_property": ["r²SCAN+rVV10 single point with electric field gradients (16 atoms, 96 k-points): 32 s on 16 vCPUs (Intel Xeon).", "r²SCAN+rVV10 single point (16 atoms, 96 k-points): 16 s on 16 vCPUs (Intel Xeon).", "Together these used 13 vCPU-minutes."]}}